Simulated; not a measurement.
{"formula": "NbSbF10", "space_group": "P-1", "property": "effective masses", "method": {"name": "r²SCAN+rVV10 without spin–orbit coupling or phonons, as the bare bands' conductivity masses, averaged over each edge's carriers at 300 K", "program": "The DFT code and BoltzTraP2 26.3.1"}, "notes": ["A carrier's mass is the harmonic mean over directions.", "The distance to the next band is the least at one k-point, among the states within 0.1 eV of the edge.", "A density-of-states mass gives the effective density of states at 300 K, and can lie under the conductivity mass where a band isn't parabolic.", "Values are capped at 50 mₑ. A heavier mass is only rough, and the interpolation's noise can make it far too light.", "The remaining notes are on the crystal's structure and ground state.", "The gap of a halide in r²SCAN+rVV10 is typically 25 to 35% too narrow, by our tests."], "caution": "Some of these results are doubtful; see the notes after them.", "structure": {"cell": {"a": 5.526, "b": 7.082, "c": 9.167, "alpha": 87.46, "beta": 74.67, "gamma": 79.64}, "sites": [["Nb", "2i", 0.1698, 0.3587, 0.2123], ["Sb", "2i", 0.4712, 0.2316, 0.6876], ["F", "2i", -0.0309, 0.8172, 0.8606], ["F", "2i", 0.0438, 0.3345, 0.4171], ["F", "2i", 0.2099, 0.4644, 0.7411], ["F", "2i", 0.2018, 0.5356, 0.0567], ["F", "2i", 0.2139, 0.0955, 0.6862], ["F", "2i", 0.258, 0.975, 0.3566], ["F", "2i", 0.2931, 0.5946, 0.3039], ["F", "2i", 0.4352, 0.197, 0.8955], ["F", "2i", 0.4837, 0.7017, 0.5154], ["F", "2i", 0.501, 0.2432, 0.1794]], "relaxed_in": "r²SCAN+rVV10", "starting_structure": "a measured one from the Crystallography Open Database"}, "values": {"electron_mass_mₑ": 32, "electron_masses_by_direction_mₑ": {"at 2° from a": 13, "at 3° from the normal to the ac plane": "over 50", "at 2° from the normal to the ab plane": "over 50"}, "electron_density_of_states_mass_mₑ": 15, "effective_density_of_conduction_states_at_300_K_per_cm3": 1.5e+21, "conduction_bottom_at": "Γ", "distance_to_the_next_conduction_band_eV": 0.01, "hole_mass_mₑ": 33, "hole_masses_by_direction_mₑ": {"at 32° from [11−1]": 19, "at 13° from [011]": 35, "at 11° from [1−10]": "over 50"}, "hole_density_of_states_mass_mₑ": 18, "effective_density_of_valence_states_at_300_K_per_cm3": 1.9e+21, "valence_top_at": "Γ", "distance_to_the_next_valence_band_eV": 0.0}, "ground_state": {"method": "r²SCAN+rVV10", "program": "dft", "energy_above_hull_meV_per_atom": 0, "magnetic_order": "none"}, "notes_on_the_results": {"notes": ["Electrons, whose edge lies at Γ: 13.4 mₑ at 2° from a, 70 at 3° from the normal to the ac plane and 210 at 2° from the normal to the ab plane, with a harmonic mean of 32.0. Their density-of-states mass, with all bands and valleys, is 15.2 mₑ. At the edge's own wavevector, the next band lies 0.04 eV higher. Among the states within 0.1 eV of the edge, that vertical distance falls to about 0.01 eV.", "Holes, whose edge lies at Γ: 18.8 mₑ at 32° from [11−1], 35.1 at 13° from [011] and 95 at 11° from [1−10], with a harmonic mean of 32.5. Their density-of-states mass, with all bands and valleys, is 18.2 mₑ. At the edge's own wavevector, the next band lies 0.06 eV lower. Among the states within 0.1 eV of the edge, that vertical distance falls to zero.", "The remaining notes are on the crystal's structure and ground state.", "The crystal's relaxation moved far from the starting structure.", "Its volume ends 10% smaller than in the measured structure from which it began. The calculation leaves out thermal and zero-point expansion."], "on_the_method": {"known_error": "We have no test on bands as narrow as its electrons' and holes', whose masses depend strongly on the functional, and whose real carriers often hop as small polarons."}}, "run_times": {"this_property": ["r²SCAN+rVV10 single point with band energies, 4 runs (24 atoms, 32 k-points): from 14 s (bands at 48 k-points) to 33 s (bands at 320 k-points) on 16 vCPUs (AMD EPYC), summing to 85 s.", "BoltzTraP2, band interpolation and Boltzmann transport (24 atoms, 13 bands, 105 irreducible k-points): 6 s on 4 vCPUs (AMD EPYC).", "Together these used 23 vCPU-minutes."]}}